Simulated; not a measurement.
{"formula": "BaIn2O4", "space_group": "P2_1/m", "property": "point defect", "of": {"defect": "In vacancy", "site": ["In", "2e", 0.8442, 0.25, 0.8883]}, "method": {"name": "r²SCAN supercell at one k-point, searched from several starting structures in PBEsol, corrected for its size, and set against HSE06's band edges", "program": "VASP 6.6.1, with our DFT code for the band edges and the permittivity, and pydefect 0.10.1 for the correction"}, "notes": ["The remaining notes are on the crystal's structure and ground state.", "The gap in r²SCAN is typically 20 to 30% too narrow, by our tests."], "caution": "Some of these results are doubtful; see the notes after them.", "values": {"host_band_gap_eV": 3.7, "stable_charges": [3, 2, 1, 0, -2, -3], "transition_levels": [{"charges": "+3/+2", "above_valence_band_eV": 0.18, "below_conduction_band_eV": 3.52}, {"charges": "+2/+1", "above_valence_band_eV": 0.63, "below_conduction_band_eV": 3.07}, {"charges": "+1/0", "above_valence_band_eV": 0.86, "below_conduction_band_eV": 2.84}, {"charges": "0/-2", "above_valence_band_eV": 1.46, "below_conduction_band_eV": 2.24}, {"charges": "-2/-3", "above_valence_band_eV": 1.82, "below_conduction_band_eV": 1.88}], "formation_energy_with_fermi_level_at_valence_band_top_eV": {"+3": 2.86, "+2": 3.04, "+1": 3.67, "0": 4.53, "-2": 7.46, "-3": 9.28}, "formation_energy_with_fermi_level_in_mid_gap_eV": 3.73, "growth_for_these_energies": {"favours_the_defect": "most", "chemical_potentials_from_elements_at_0_K_eV": {"In": -3.11}, "in_equilibrium_with": ["O₂ gas at 1000 K and 1 bar", "solid Ba₂In₂O₅ from the Materials Project"]}, "opposite_growth": {"chemical_potentials_from_elements_at_0_K_eV": {"In": 0.0}, "in_equilibrium_with": ["elemental In"], "adds_to_formation_energy_eV": 3.11}, "unpaired_electrons": {"+3": 0, "+2": 1, "+1": 2, "0": 1, "-2": 1, "-3": 0}, "capture_of_a_carrier": {"charge_before": -2, "captures": "electron", "zero_phonon_line_eV": 1.88, "relaxation_energy_eV": 0.94, "mean_phonon_energy_meV": 41, "huang_rhys_factor": 22.8, "classical_barrier_to_nonradiative_capture_eV": 0.23, "emission_peak_if_radiative_eV": 0.94, "emission_width_at_300_K_eV": 0.57}}, "structure": {"cell": {"a": 6.379, "b": 4.352, "c": 8.09, "beta": 101.19}, "sites": [["Ba", "2e", 0.2315, 0.25, 0.4267], ["In", "2e", 0.3457, 0.25, 0.8684], ["In", "2e", 0.8442, 0.25, 0.8883], ["O", "2e", 0.0396, 0.25, 0.6946], ["O", "2e", 0.1454, 0.25, 0.0702], ["O", "2e", 0.5593, 0.25, 0.6895], ["O", "2e", 0.6376, 0.25, 0.0693]], "relaxed_in": "r²SCAN", "starting_structure": "a calculated one from the Open Quantum Materials Database"}, "ground_state": {"method": "r²SCAN", "program": "our DFT code", "energy_above_hull_meV_per_atom": 0, "magnetic_order": "none"}, "notes_on_the_results": {"notes": ["Charges from +3 to −3 were calculated, in a supercell of 70 atoms whose images lie 10.2 Å apart. There, at one mean-value k-point, away from Γ, VASP relaxed 69 defect structures with PBEsol, and then, with r²SCAN, the best at each charge that the defect held. A relaxation stops, often at its first step in the second functional, once it is predicted to gain under 4 meV more in the first or 8 meV in the second, and that gain is counted. One that runs out of steps may have up to 50 meV left. The size correction (after Kumagai and Oba) uses a static permittivity of 10.5 to 13.6 by axis. Of two sites it is on the one that is lowest at a charge of −3, by 0.94 eV in PBEsol. Its other charges were started only there, and on another site its levels may differ.", "Aligned by the mean electrostatic potential, HSE06's valence-band top lies 0.72 eV below r²SCAN's, and its conduction-band bottom 0.21 eV above r²SCAN's, whose gap is 2.78 eV with the supercell's settings. Unless it is said below, a deep level stays put while those edges move, so its depth changes by that edge's shift.", "The level (0/−2) takes more than one electron at once (negative U), and there the charge −1 lies 0.19 eV higher.", "At a charge of −3, its 6 nearest O (at first 2.15 to 2.20 Å away) move by 0.1 to 0.3 Å outwards. At a charge of −2, with one unpaired electron and 77% of the atoms' spin on one O, its 6 nearest O (at first 2.15 to 2.20 Å away) move about 0.2 Å outwards. At a charge of 0, with one unpaired electron and 92% of the atoms' spin on two O, one O atom nearby moves 1.0 Å, and then has 1 O at 1.36 Å, while one other O atom moves 1.0 Å. At a charge of +1, with two unpaired electrons and 68% of the atoms' spin on two O, one O atom nearby moves 2.3 Å, into the empty site, and then has 1 O at 1.37 Å. At a charge of +2, with one unpaired electron and 58% of the atoms' spin on one O, one O atom nearby moves 2.2 Å, into the empty site, and then has 2 O at 1.46 Å.", "At a charge of −2 the defect can capture an electron from the conduction-band bottom, which frees 1.88 eV. The atoms then move, by 2.8 amu^½ Å in mass-weighted distance, and give 0.94 eV to phonons, so the emission peaks at 0.94 eV. Of that relaxation, 0.31 eV is the correction for the cell's size, mostly for the ions' polarisation beyond it. The motion and its forces are only those within the cell. By the forces that set off that motion, the phonons' mean energy is 41 meV, and so the Huang–Rhys factor is 23. That makes the band 0.47 eV wide at half its height in the cold, and 0.57 eV at 300 K. The two states' parabolas cross 0.23 eV up, which is the classical barrier to capture without light. Any error in HSE06's gap passes into these energies. Stiff modes rule the phonons' mean energy, so the Huang–Rhys factor is a lower bound. In our tests in GaN, this method's emission peaks were 0.15 to 0.9 eV too low.", "At a charge of +1 at least one starting structure didn't settle, or rearranged the whole cell, and is left out. At a charge of −1 or above, the vacancy's holes can bond the anions around it in many ways. So further starting structures brought those anions together, or moved one towards the empty site. The most promising new structures, if any, were also relaxed in r²SCAN, and count where it finds them clearly lower. A still lower one isn't ruled out. That near the valence-band top, and at so high a charge, (+3/+2) may not lie in the gap at all, given the error of the correction for the cell's size.", "These numbers aren't settled, and are only for information. With the Fermi level at the valence-band top, the formation energy came out at 6.19 eV at a charge of −1.", "O₂ is taken as no richer than at 1000 K and 1 bar, and all else is at 0 K. With the Fermi level less than 0.61 eV below the conduction-band bottom its energy is below zero, so it would form until it had pushed the Fermi level back.", "The size correction reaches 2.1 eV, so the energy at a charge of −3 is less sure. The level (+3/+2) lies inside r²SCAN's own valence band, and would leave the gap if it moved with that edge to HSE06's. The level (+2/+1) lies inside r²SCAN's own valence band, and would leave the gap if it moved with that edge to HSE06's. By this method, the last hole at a charge of +3 is bound hardly more deeply, if at all, than one that traps itself in the perfect crystal, which gains 0.34 eV with its self-interaction avoided. So it may belong or pass to the host, and that charge may not be stable. The charge +1 is stable by only 0.11 eV, which is within this method's error, so it may not be stable at all. Its structure at a charge of +3 isn't described here, and may differ by bonds that are broken or made. Each charge's spin was chosen at a k-point that splits degenerate levels, and in PBEsol unless another came close there, so a higher one may be the true one. Only the nearest neighbours are listed, so longer bonds may be left out. HSE06 often makes so wide a gap too narrow, by a few tenths of an eV or, in the widest, by over 2 eV, so levels may lie further from one edge or both than is given, and one just inside the true gap may be missed. The edges' error also passes into the formation energies of charged states, and of those with a shallow or localised carrier."], "on_the_method": {"known_error": "This sort of defect wasn't checked systematically, but donors' levels deeper than 0.1 eV were 0.4 eV from measured ones on average, and anion vacancies' 0.6 eV; formation energies were 0.5 eV off for Schottky and Frenkel pairs, nearly all in halides, and a like calculation of neutral oxygen vacancies was 0.8 eV off."}}, "run_times": {"this_property": ["Our DFT code, r²SCAN single point (14 atoms, 48 k-points): 9 s on 4 vCPUs (AMD EPYC).", "Our DFT code, HSE06 single point with band energies (14 atoms, 50 k-points, bands at 1 k-point): 73 s on 16 vCPUs (AMD EPYC).", "Our DFT code, r²SCAN single point with band energies (14 atoms, 80 k-points, bands at 4 k-points): 11 s on 4 vCPUs (AMD EPYC).", "Our DFT code, r²SCAN DFPT Γ-point phonons, permittivity and Born charges with their ground state (14 atoms, 72 k-points, further k-points of its own for the field's response): 38 s on 16 vCPUs (AMD EPYC).", "pydefect, finite-size charge corrections, 78 runs: 2 to 3 s each on 4 vCPUs, summing to 3.0 min.", "Its runs, timed or not, include those on the perfect crystal, and any on an element, but not those behind its hull of competing phases."]}}